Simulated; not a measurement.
{"formula": "Cu4TeSe2S", "space_group": "I-4", "property": "electric field gradients and quadrupole couplings", "method": {"name": "r²SCAN", "program": "dft", "known_error": "In our tests on 74 crystals, 83 quadrupole couplings of various elements lay typically 10% from the measured ones, and within 25% four times in five, though small ones can be far off."}, "notes": ["The gradients are for atoms at rest. Vzz is the tensor's principal value of largest size. A coupling is the size of eQVzz/h, for the isotope's tabulated quadrupole moment Q (Stone, IAEA, INDC(NDS)-0833, 2021). A site's number counts its element's sites in the structure's order.", "Spin–orbit coupling is left out, which can move the gradients at and beside Te. In our tests it moved some heavy elements' by next to nothing, and Bi's in Bi₂Se₃ by over half."], "caution": "Some of these results are doubtful; see the notes after them.", "values": {"sites": {"Cu": {"Vzz_1e21_V_per_m2": 3.85, "asymmetry": 0.66, "Vzz_axis": "at 81° to its shortest bond (to S)", "isotope": "63Cu", "quadrupole_coupling_size_MHz": 20.5, "highest_NQR_line_MHz": 11.0}, "Te": {"Vzz_1e21_V_per_m2": -4.97, "asymmetry": 0.0}, "Se1": {"Vzz_1e21_V_per_m2": -6.13, "asymmetry": 0.0}, "Se2": {"Vzz_1e21_V_per_m2": 6.01, "asymmetry": 0.0}, "S": {"Vzz_1e21_V_per_m2": 1.54, "asymmetry": 0.0, "isotope": "33S", "quadrupole_coupling_size_MHz": 2.58, "highest_NQR_line_MHz": 1.29}}}, "structure": {"cell": {"a": 5.45, "c": 10.995}, "sites": [["Cu", "8g", 0.2256, 0.2465, 0.6369], ["Te", "2a", 0, 0, 0], ["Se", "2b", 0, 0, 0.5], ["Se", "2c", 0, 0.5, 0.25], ["S", "2d", 0, 0.5, 0.75]], "relaxed_in": "r²SCAN", "starting_structure": "a calculated one from the Alexandria database"}, "ground_state": {"method": "r²SCAN", "program": "dft", "energy_above_hull_meV_per_atom": 17, "magnetic_order": "none"}, "notes_on_the_results": {"notes": ["By Löwdin's projections, Cu's d orbitals hold 9.64 electrons, and dxy + dx²−y² − (dxz + dyz)/2 − dz² is 0.00, with z along the axis of Vzz. These counts move charge from anions to cations, so they compare only between sites with like neighbours, and to about 0.03 electron. A positive imbalance makes Vzz more positive, but uneven p orbitals, which aren't counted, often outweigh it.", "At Te, Se1, Se2 and S, a coarser mesh of k-points may change the gradient by up to a quarter, or by 0.04 × 10²¹ V/m² where it is small."]}, "run_times": {"this_property": ["r²SCAN single point with electric field gradients, 2 runs (8 atoms): 19 s (1,152 k-points) and 35 s (15×15×15 k-mesh) on 16 vCPUs (AMD EPYC).", "r²SCAN single point (8 atoms, 600 k-points): 41 s on 4 vCPUs (AMD EPYC).", "Together these used 17 vCPU-minutes."]}}